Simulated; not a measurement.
{"fragment": "Cl", "formula": "Cl", "covered_by": "Si*, 18 in the cell, or 11.8 a nm²", "face": "TaSi₂(10-12)", "about": "Part of a network of reactions for the thermal atomic layer deposition of TaSi2 on itself. The slab was cut from the crystal at rev-vdW-DF2's lattice (a = 4.800, c = 6.586 Å), and is 7.6 Å thick, with its lowest 52% of atoms held and Si outermost. In rev-vdW-DF2 it had the lowest surface energy of 24 endings of 6 low-index faces that aren't polar, each in its smallest cell, at chemical potentials midway between those of the film's equilibria with its two neighbouring solids. In rev-vdW-DF2's tests of this slab with Cl, CO and an adatom, a finer k-mesh than the energies' moved an energy of adsorption by up to 0.009 eV (0.6%), a wider cell (where the site was the same) by 0.01 eV (0.7%), and more held layers by 0.06 eV (3.8%), where the percentages are of those energies' mean size.", "method": "Plane-wave PAW DFT in our DFT code. rev-vdW-DF2 made the structures and vibrations, from starts that learned potentials proposed, and r²SCAN+rVV10, optB88-vdW and RPBE are single points on those structures. optB88-vdW is close kin to rev-vdW-DF2, so their agreement shows little. RPBE has no dispersion, so it binds large fragments too weakly, to the slab and to each other. A star marks what is adsorbed. Energies are electronic, with no zero-point energy unless they say so. PET-MAD ran with D3 dispersion. The slab is Ta27Si60, with its lowest 45 atoms held, in a cell of 1.53 nm² by 25 Å, with a dipole correction. Its k-mesh is 2×2 shifted for structures and 3×3 shifted for energies, which are extrapolated from a Gaussian smearing of 0.2 eV. Each energy had a search for lower electronic states. rev-vdW-DF2's also tested for a magnet, and the other methods have spin only where it found one. In a bond or a structure the slab's atoms are marked (s) and the layer's (l), and z is from the slab's highest atom under the layer alone. Atoms count as bonded within 1.22 times the sum of their covalent radii plus 0.1 Å, and hollows of different stacking aren't told apart. Wavenumbers are with the slab held still, so by the reduced mass the stretch of a bond to one of its atoms is too low, by up to about half where that atom is much the lighter. The layer is held still too, so the stretch of a heavy atom's bond to one of its light atoms can be several times too low. The layer serves as the surface. Its atoms stay near their places in the lowest arrangement found in which all touch the slab, and none of the slab's moves by over about 1.8 Å. Each energy is taken against that layer alone. Whatever the equation names is added to the whole layer. Whether such a layer would form, or last at a process's temperature, isn't tested here.", "the_layer_alone_in_rev-vdW-DF2": {"copies_by_their_bonds": {"Si to 1 Si and 1 Ta": 5, "Si to 3 Si and 1 Ta": 4, "Si to 2 Si and 2 Ta": 4, "Si to 1 Si": 2, "Si to 4 Si and 2 Ta": 1, "Si to 1 Si and 2 Ta": 1, "no bond to the slab": 1}, "contacts_of_bonding_length_between_copies": {"Si–Si": 20}, "it_rebuilds_the_face": "It moves atoms of the slab by up to about 1.6 Å."}, "known_errors": ["Against 9 binding energies of H, O and small molecules on Ru, Rh and Ir, derived from measurements, the mean absolute error was 0.33 eV (29% of the mean size) in rev-vdW-DF2, 0.49 (43%) in r²SCAN+rVV10, 0.33 (29%) in optB88-vdW and 0.29 (25%) in RPBE. In rev-vdW-DF2, all of them were too strong. RPBE's error is mostly that of NH₃ and two alkanes, which it binds too weakly or not at all. In rev-vdW-DF2, 7 differences between them of over 0.2 eV (0.61 on average) were 25% off, and 100% had the right sign. So rev-vdW-DF2 missed our pass mark (0.2 eV and 25%, with differences under 50% off and 85% right in sign). Trends between faces are barely tested. No measured case had a halogen, a precursor or a large ligand, or was on Mo or a compound.", "That check is of clean faces. Among spectators only two values were checked, water's binding among O on Ru and CO's barrier to burning among O on Rh (with 0.44 of a layer, against the measured 0.5), and the mean absolute error was 0.18 eV (20% of the mean size) in rev-vdW-DF2, 0.33 (37%) in r²SCAN+rVV10, 0.18 (21%) in optB88-vdW and 0.27 (30%) in RPBE. These are too few for a pass.", "A lower arrangement may exist. A fragment that is no step's reactant has seldom had such a start.", "Of 161 random states and tops on covered faces, a search twice as long from another seed found one lower by over 0.1 eV for 29 (18%), by 1.12 eV at most, and only a higher one for 25. It found one for 1 of the 2 that had none.", "In 14 random cases with no spin in the narrower cells, VASP's r²SCAN+rVV10 gave the saddles' heights over their two ends within 0.008 eV of this program's on average (1.0% of their mean size), and 0.04 eV at worst."], "search": "The learned potential PET-MAD relaxed 32 starts. Another learned potential relaxed the lowest again, with more starts. DFT relaxed 2 of the proposed structures.", "reaction": "Cl(g) → Cl*", "its_energy_eV": {"covered": {"rev-vdW-DF2": -3.72, "r²SCAN+rVV10": -3.8, "optB88-vdW": -3.7, "RPBE": -3.4, "range": "0.40 eV, 11% of their mean size (0.10 eV without RPBE)", "signs": "agree"}, "clean": {"rev-vdW-DF2": -3.62, "r²SCAN+rVV10": -3.72, "optB88-vdW": -3.57, "RPBE": -3.11}}, "rise_from_the_clean_face_eV": {"rev-vdW-DF2": -0.09, "r²SCAN+rVV10": -0.08, "optB88-vdW": -0.13, "RPBE": -0.29, "range": "0.21 eV, 142% of their mean size (0.05 eV without RPBE)", "signs": "agree"}, "in_rev-vdW-DF2": {"bonded": "Cl to 1 Si", "bonded_on_the_clean_face": "Cl to 1 Si and 1 Ta", "bonds_to_the_slab_Å": {"Cl1–Si(l)": [2.09]}, "bader_charge_e": -0.73, "work_function_eV": {"the_layer_alone": 4.92, "with_it": 5.02}, "structure_Å": "Cl1 0.00 0.00 3.55; Si(l) 0.06 0.46 1.52"}, "run_times": ["a search for a fragment's layers with the learned potential PET-MAD (120 atoms): 3,167 s on 16 vCPUs (AMD EPYC).", "anneals by molecular dynamics, and relaxations with a learned potential, and not DFT (105 atoms): 94 s on one shared H100.", "relaxations with a learned potential, and not DFT, 2 runs (105 to 106 atoms): 2 to 5 s each on one shared H100.", "rev-vdW-DF2 relaxation of a slab in our DFT code, 7 runs (105 to 106 atoms): 73 to 184 s each on 16 vCPUs (AMD EPYC, Intel Xeon).", "rev-vdW-DF2 single point on a slab in our DFT code, with a search for lower electronic states, 4 runs (105 to 106 atoms): 61 to 917 s each on 16 vCPUs (AMD EPYC, Intel Xeon).", "a search for a fragment's poses with the learned potential PET-MAD (106 atoms): 130 s on 16 vCPUs (Intel Xeon).", "r²SCAN+rVV10 single point on a slab in our DFT code, with a search for lower electronic states, 2 runs (105 to 106 atoms): 172 to 240 s each on 16 vCPUs (AMD EPYC, Intel Xeon).", "optB88-vdW single point on a slab in our DFT code, with a search for lower electronic states, 2 runs (105 to 106 atoms): 97 to 296 s each on 16 vCPUs (AMD EPYC, Intel Xeon).", "RPBE single point on a slab in our DFT code, with a search for lower electronic states, 2 runs (105 to 106 atoms): 51 to 66 s each on 16 vCPUs (AMD EPYC, Intel Xeon).", "rev-vdW-DF2 force constants of an adsorbate by finite differences in our DFT code (106 atoms): 208 s on 16 vCPUs (Intel Xeon)."]}